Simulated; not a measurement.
{"formula": "CaCoP4O12", "space_group": "C2/c", "property": "effective masses", "method": {"name": "r²SCAN+U without spin–orbit coupling or phonons, as the bare bands' conductivity masses, averaged over each edge's carriers at 300 K", "program": "The DFT code and BoltzTraP2 26.3.1"}, "notes": ["A carrier's mass is the harmonic mean over directions.", "The distance to the next band is the least at one k-point, among the states within 0.1 eV of the edge.", "The moments are held in their order, which a real crystal may have lost at 300 K. Another order, even of nearly the same energy, can halve or double a heavy mass.", "Values are capped at 50 mₑ. A heavier mass is only rough, and the interpolation's noise can make it far too light.", "These masses can depend strongly on the U, and with the same U two codes differed by a quarter in one of our tests. Real carriers in such a crystal may hop as small polarons, which are left out.", "Coordinates of k are in the reciprocal axes of the conventional cell.", "The remaining notes are on the crystal's structure and ground state.", "In our tests on oxides, the gap in r²SCAN with a U missed measured ones by 0.5 eV on average, and was about as often too wide as too narrow.", "r²SCAN+U can choose the wrong magnetic order, or give one to a crystal that really has none."], "caution": "Some of these results are doubtful; see the notes after them.", "structure": {"cell": {"a": 12.231, "b": 8.715, "c": 9.918, "beta": 118.65}, "sites": [["Ca", "4e", 0, 0.5499, 0.25], ["Co", "4c", 0.25, 0.25, 0], ["P", "8f", 0.0029, 0.2206, 0.471], ["P", "8f", 0.1916, 0.0025, 0.6965], ["O", "8f", 0.0392, 0.3607, 0.4199], ["O", "8f", 0.0558, 0.2376, 0.9264], ["O", "8f", 0.0868, 0.1191, 0.1761], ["O", "8f", 0.1228, 0.1128, 0.5512], ["O", "8f", 0.2111, 0.4193, 0.8274], ["O", "8f", 0.233, 0.0855, 0.8424]], "relaxed_in": "r²SCAN+U (U = 2.3 eV on Co)", "starting_structure": "a calculated one from the Materials Project"}, "values": {"electron_mass_mₑ": "over 50", "electron_masses_by_direction_mₑ": {"at 12° from the normal to the ab plane": "over 50", "along b": "over 50", "at 12° from a": "over 50"}, "electron_density_of_states_mass_mₑ": 27, "effective_density_of_conduction_states_at_300_K_per_cm3": 3.4e+21, "conduction_bottom_at": "zone-boundary point k = (0.5, 0.5, −0.5)", "distance_to_the_next_conduction_band_of_its_spin_eV": 1.0, "hole_mass_mₑ": "over 50", "hole_masses_by_direction_mₑ": {"at 2° from c": 38, "along b": 39, "at 2° from the normal to the bc plane": "over 50"}, "hole_density_of_states_mass_mₑ": 16, "effective_density_of_valence_states_at_300_K_per_cm3": 1.5e+21, "valence_top_at": "zone-boundary point k = (1, 0, 0)", "distance_to_the_next_valence_band_of_its_spin_eV": 0.13}, "ground_state": {"method": "r²SCAN+U", "program": "dft", "energy_above_hull_meV_per_atom": 0, "magnetic_order": "antiferromagnetic"}, "notes_on_the_results": {"notes": ["The conduction band comes within 0.02 eV of its bottom at the zone-boundary point k = (1, 0, 0) too.", "Electrons, whose edge lies at the zone-boundary point k = (0.5, 0.5, −0.5): 440 mₑ at 12° from the normal to the ab plane, 1100 along b and 1500 at 12° from a, with a harmonic mean of 770. Their band comes within 0.02 eV of that edge at the zone-boundary point k = (1, 0, 0), where the gap counts as direct. Their density-of-states mass, with all bands and valleys, is 26.6 mₑ. At the edge's own wavevector, the next band of its spin lies 1.01 eV higher. Among the states within 0.1 eV of the edge, that vertical distance falls to about 1.00 eV.", "Holes, whose edge lies at the zone-boundary point k = (1, 0, 0): 38.5 mₑ at 2° from c, 39.0 along b and 260 at 2° from the normal to the bc plane, with a harmonic mean of 54. Their density-of-states mass, with all bands and valleys, is 15.6 mₑ. At the edge's own wavevector, the next band of its spin lies 0.16 eV lower. Among the states within 0.1 eV of the edge, that vertical distance falls to about 0.13 eV."], "on_the_method": {"known_error": "We have no test on magnets or on bands as narrow as its electrons' and holes', whose masses depend strongly on the functional and the U, and whose real carriers often hop as small polarons."}}, "run_times": {"this_property": ["r²SCAN+U single point with band energies, 5 runs (36 atoms, 84 k-points, spin-polarised): from 51 s (bands at 1 k-point) to 3.4 min (bands at 320 k-points) on 16 vCPUs (AMD EPYC), summing to 9.2 min.", "BoltzTraP2, band interpolation and Boltzmann transport (36 atoms, 6 bands, 89 irreducible k-points): 3 s on 4 vCPUs (AMD EPYC).", "Together these used 2.4 vCPU-hours."]}}